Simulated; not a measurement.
{"formula": "Co3Ni", "space_group": "Cmmm", "property": "magnetic ground state among collinear orders", "method": {"name": "r²SCAN", "program": "dft", "known_error": "On metals of V to Ni other than oxides and halides in our tests, it told rightly whether a magnet has a net moment or is an antiferromagnet in 82 of 96, made strong magnets' net moments 14% too large on average, and gave moments to 13 of 22 that have no magnetic order. Its competing phases and elements may have used any of our builds. Put on one zero, their energies agreed within 0.13 meV per atom in nine of ten, but about one magnetic run in fifty ended in another state."}, "notes": ["The moments are spins alone, and a site's is that within a sphere whose radius is about 0.4 of its atom's shortest bond.", "A label such as Co1 counts that element's sites, in the structure's order.", "Moments that are too large can reverse the polarisation's sign, as they do in iron.", "r²SCAN puts the magnetic metals Cr, Fe and Co too low in energy beside many of their compounds, so one that has been made can seem unstable, most of all where that element is among its competing phases.", "In our tests r²SCAN made most magnetic metals' net moments too large, a few by over half. A weak moment can be several times too large, and even a large one may not be real."], "caution": "Some of these results are doubtful; see the notes after them.", "structure": {"cell": {"a": 4.973, "b": 6.959, "c": 2.474}, "sites": [["Co", "2a", 0, 0, 0], ["Co", "4f", 0.25, 0.25, 0.5], ["Ni", "2b", 0.5, 0, 0]], "relaxed_in": "r²SCAN", "starting_structure": "a calculated one from the Alexandria database"}, "values": {"magnetic_order": "ferromagnetic", "kind_of_order_is_decided_in_this_method": true, "net_moment_μB_per_formula_unit": 6.26, "magnetisation_T": 1.7, "site_moments_μB": {"Co1": 1.92, "Co2": 2.01, "Ni": 0.75}, "spin_polarisation_at_fermi_level_percent": -70, "list_of_orders": [{"order": "parallel spins", "energy_meV_per_magnetic_atom": 0}, {"order": "spins opposed in half of the Co1–Co2 pairs at 2.47 Å (no moment on Ni)", "energy_meV_per_magnetic_atom": 178}, {"order": "spins opposed in half of the Co1–Co2 pairs at 2.47 Å, half of the Co2–Ni pairs at 2.47 Å and none of the Co1–Ni pairs at 3.48 Å (0.5 μB on Ni)", "energy_meV_per_magnetic_atom": 210}]}, "ground_state": {"method": "r²SCAN", "program": "dft", "energy_above_hull_meV_per_atom": 32}, "notes_on_the_results": {"notes": ["By their coarse meshes of k-points, the list's energies can be several meV off.", "The polarisation is averaged over about 0.1 eV, and is negative since it favours the minority spin.", "The crystal lies 32 meV per atom above another structure of this formula, one from the Materials Project in space group P6_3/mmc.", "This is the lowest state found from 15 collinear starts. The list's distances and energies, per Co or Ni atom, are from rougher runs with fewer k-points, on the structure relaxed from parallel spins. With the two compared states relaxed and with the full k-points, the best other state lies 161 meV per Co or Ni atom higher. The list leaves out further states, from +230 up."]}}